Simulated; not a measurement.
{"formula": "WAl4", "space_group": "Cm", "property": "relaxed structure and ground state", "method": {"name": "LAK", "program": "VASP 6.6.1", "in_general": "The crystal is relaxed with density functional theory in VASP, a plane-wave PAW code, using LAK, a meta-GGA functional, with spin. DFT starts from a learned potential's guess (PET-MAD or PET-OMat) where that lies near the starting structure, and from the starting structure too where the guess goes far. A few collinear magnetic orders are tried wherever a moment survives, and the relaxation keeps the starting symmetry unless such an order lowers it. All this is at 0 K, for perfectly ordered crystals, without zero-point energy, spin–orbit coupling, a Hubbard U or long-range dispersion forces. VASP gives the energies, forces and stresses, and our own optimiser moves the atoms and the cell, with the stress corrected for the finite cutoff."}, "structure": {"cell": {"a": 5.254, "b": 17.728, "c": 5.214, "beta": 99.79}, "sites": [["W", "2a", 0, 0, 0], ["W", "4b", 0.1636, 0.3639, 0.6664], ["Al", "2a", 0.4836, 0, 0.8373], ["Al", "2a", 0.8426, 0, 0.4771], ["Al", "4b", 0.1782, 0.1187, 0.7782], ["Al", "4b", 0.2963, 0.2331, 0.4124], ["Al", "4b", 0.324, 0.3743, 0.1922], ["Al", "4b", 0.3398, 0.0768, 0.3024], ["Al", "4b", 0.469, 0.2497, 0.9234]], "relaxed_in": "LAK", "starting_structure": "a calculated one from the Materials Project", "before_relaxation": {"space_group": "Cm", "cell": {"a": 5.238, "b": 17.684, "c": 5.199, "beta": 99.7}, "sites": [["W", "2a", 0, 0, 0], ["W", "4b", 0.1607, 0.3634, 0.6632], ["Al", "2a", 0.486, 0, 0.8409], ["Al", "2a", 0.8436, 0, 0.4792], ["Al", "4b", 0.1753, 0.1183, 0.7773], ["Al", "4b", 0.2987, 0.2342, 0.4128], ["Al", "4b", 0.3148, 0.3754, 0.1868], ["Al", "4b", 0.3345, 0.077, 0.3039], ["Al", "4b", 0.4672, 0.2497, 0.9216]]}}, "values": {"volume_Å3_per_atom": 15.95, "density_g_per_cm3": 6.07, "formation_energy_eV_per_atom": -0.132, "band_gap_eV": 0.0, "magnetic_order": "none"}, "notes_on_the_results": {"notes": ["Relaxed WAl₄: space group Cm, 15 atoms in the primitive cell, 15.95 Å³ per atom, 6.07 g/cm³", "Neighbours: W1 has 10 Al at 2.56 to 2.81 Å and 2 W at 3.31 Å. W2 has 11 Al at 2.55 to 2.83 Å and 1 W at 3.31 Å. Al1 and Al2 have 9 Al at 2.63 to 3.24 Å and 4 W at 2.70 to 2.83 Å. Al3 has 9 Al at 2.63 to 3.30 Å and 3 W (1 at 2.65, 1 at 2.69 and 1 at 2.73 Å). Al4 has 9 Al at 2.68 to 3.18 Å and 2 W at 2.75 and 2.82 Å. Al5 has 10 Al at 2.67 to 3.30 Å and 3 W (1 at 2.67, 1 at 2.73 and 1 at 2.75 Å). Al6 has 2 W at 2.55 and 2.56 Å and 10 Al at 2.72 to 3.21 Å [distorted icosahedron]. Al7 has 9 Al at 2.63 to 3.06 Å and 2 W at 2.71 and 2.78 Å.", "Formation energy: −0.132 eV per atom, from bcc W (space group Im-3m) and fcc Al (space group Fm-3m).", "Magnetism: no moments survive from a start with parallel spins. The first, coarse run had moments, which died in the relaxation.", "Band gap (LAK): none, so it is a metal. The density of states at the Fermi level, averaged over about 0.1 eV, is 0.30 per eV per atom."]}, "run_times": {"this_calculation": ["VASP, LAK single point (15 atoms, 20 k-points, spin-polarised, light settings): 16 min on 4 vCPUs (AMD EPYC).", "VASP, LAK single point (15 atoms, 224 k-points): 3.7 min on 16 vCPUs (AMD EPYC).", "The learned potential PET-OMat, finite-difference Hessian to precondition DFT's relaxation, 2 runs (15 atoms): 11 to 19 s each on 4 vCPUs (AMD EPYC).", "VASP, LAK relaxation, 2 runs (15 atoms, 108 k-points, spin-polarised, 6 steps): 29 to 41 min each on 16 vCPUs.", "VASP, LAK single point with band energies (15 atoms, 224 k-points, bands at 172 k-points): 27 min on 16 vCPUs (AMD EPYC).", "Together these used 28 vCPU-hours."]}}